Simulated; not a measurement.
{"formula": "OsHCl6", "space_group": "P-1", "property": "altermagnetism and spin splitting", "method": {"name": "r²SCAN+rVV10", "program": "dft", "known_error": "Its classing of a given order agreed with a second analysis for all 137 antiferromagnets in our tests, so it is as sure as the calculated order and structure."}, "notes": ["These values belong to the calculated collinear order, which may well not be the real one, and another order would have others.", "The values leave out spin–orbit coupling.", "The remaining notes are on the crystal's structure and ground state.", "Without a U, the gap in r²SCAN+rVV10 of a compound with moments on an open d shell can be several times too narrow.", "The magnetic orders were compared without spin–orbit coupling, which is strong on Os, and can change which is lowest.", "r²SCAN+rVV10 can choose the wrong magnetic order, or give one to a crystal that really has none."], "structure": {"cell": {"a": 6.037, "b": 6.112, "c": 6.705, "alpha": 88.5, "beta": 61.13, "gamma": 59.13}, "sites": [["Os", "1a", 0, 0, 0], ["H", "1d", 0.5, 0, 0], ["Cl", "2i", 0.1433, 0.233, 0.7594], ["Cl", "2i", 0.1865, 0.0681, 0.216], ["Cl", "2i", 0.4725, 0.6155, 0.7483]], "relaxed_in": "r²SCAN+rVV10", "starting_structure": "a calculated one from the Open Quantum Materials Database"}, "values": {"is_altermagnet": false, "largest_spin_moment_within_a_sphere_μB": 1.48}, "ground_state": {"method": "r²SCAN+rVV10", "program": "dft", "energy_above_hull_meV_per_atom": 23, "magnetic_order": "antiferromagnetic"}, "notes_on_the_results": {"notes": ["In the calculated order, spins are opposed in all of the Os–Os pairs at 5.99 Å and in all at 6.04 Å. The real crystal's pattern can be another.", "It isn't an altermagnet, since a translation takes one spin's atoms to the other's, which makes the two spins' bands the same at every k-point. None of the orders that were searched is one."]}}